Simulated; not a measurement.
{"formula": "Sr3ScV2O9", "space_group": "P-3m1", "property": "relaxed structure and formation energy", "method": {"name": "r²SCAN+U (U = 1 eV on V)", "program": "dft", "known_error": "On oxides and halides with a U in our tests, it missed measured formation enthalpies by 0.03 eV per atom and volumes by 1% on average. Its competing phases and elements may have used any of our builds. Put on one zero, their energies agreed within 0.13 meV per atom in nine of ten, but about one magnetic run in fifty ended in another state."}, "notes": ["A learned potential took the relaxation's first steps, and DFT finished it. No distortion of lower symmetry was looked for, except any that an order of spins or orbitals brings, so the crystal may be unstable against one.", "The hull is built from a list of measured and predicted phases of these elements, in the same method. Most of those were relaxed by a learned potential and then loosely by DFT, which in a few left the potential's cell as it was.", "The energies of the metals with a U, and of O₂, F₂ and Cl₂, each have a shift that is fitted to measured formation enthalpies.", "The states at the Fermi level are averaged over about 0.1 eV.", "A label such as Sr1 counts that element's sites, in the structure's order.", "The formation energy is relative to fcc Sr (ferromagnetic in r²SCAN, unlike the real metal; the moments lower that metal by about 8 meV per Sr atom), hcp Sc (ferromagnetic in r²SCAN, unlike the real metal; the moments lower that metal by about 40 meV per Sc atom), V's fitted energy and O₂'s fitted energy.", "Our list of phases has no other structure of this formula, so none was compared.", "r²SCAN+U can choose the wrong magnetic order, or give one to a crystal that really has none.", "A U can give moments to a compound with one d electron that really has none, as it does the metal SrVO₃, and VO₂, whose ions really pair."], "caution": "Some of these results are doubtful; see the notes after them.", "structure": {"cell": {"a": 5.522, "c": 6.773}, "sites": [["Sr", "1a", 0, 0, 0], ["Sr", "2d", "1/3", "2/3", 0.3268], ["Sc", "1b", 0, 0, 0.5], ["V", "2d", "1/3", "2/3", 0.8337], ["O", "3e", 0.5, 0, 0], ["O", "6i", 0.174, 0.826, 0.6788]], "relaxed_in": "r²SCAN+U (U = 1 eV on V)", "before_relaxation": {"source": "a calculated one from the Alexandria database", "space_group": "P-3m1", "cell": {"a": 5.604, "c": 6.844}, "sites": [["Sr", "1a", 0, 0, 0], ["Sr", "2d", "1/3", "2/3", 0.3267], ["Sc", "1b", 0, 0, 0.5], ["V", "2d", "1/3", "2/3", 0.8336], ["O", "3e", 0.5, 0, 0], ["O", "6i", 0.1731, 0.8269, 0.6782]]}}, "values": {"formation_energy_eV_per_atom": -3.13, "energy_above_hull_meV_per_atom": 50, "band_gap_eV": 0.0, "states_at_fermi_level_per_eV_per_atom": 0.17, "unenhanced_sommerfeld_coefficient_mJ_per_K2_per_mol_of_atoms": 0.41, "density_g_per_cm3": 5.14, "volume_Å3_per_atom": 11.92, "magnetic_order": "ferromagnetic", "kind_of_order_is_decided_in_this_method": false, "net_moment_μB_per_formula_unit": 1.0, "dimensions_of_bonding": 3, "is_polar": false, "nearest_neighbours_Å": {"V–O": 1.85, "Sc–O": 2.06, "Sr–O": 2.73}, "neighbours": {"Sr1": "12 O (6 at 2.74 and 6 at 2.76 Å) [SrO₁₂ cuboctahedron]", "Sr2": "12 O (3 at 2.73, 6 at 2.76 and 3 at 2.83 Å) [SrO₁₂ cuboctahedron]", "Sc": "6 O at 2.06 Å [ScO₆ octahedron]", "V": "6 O (3 at 1.85 and 3 at 1.95 Å) [VO₆ octahedron]", "O1": "2 V at 1.95 Å (180° apart) and 4 Sr (2 at 2.73 and 2 at 2.76 Å)", "O2": "1 V at 1.85 Å, 1 Sc at 2.06 Å (V–O–Sc 178°) and 4 Sr (1 at 2.74, 2 at 2.76 and 1 at 2.83 Å)"}, "shortest_distances_of_other_pairs_Å": {"Sr–V": 3.34, "Sr–Sc": 3.39, "Sr–Sr": 3.88, "V–V": 3.9, "Sc–V": 3.91}, "lowest_mixture_of_other_formulas": [{"formula": "Sr3V2O8", "space_group": "R-3m", "share_of_atoms": 0.495, "formation_energy_eV_per_atom": -3.057, "structure_is_from": "the Materials Project"}, {"formula": "Sr16V12O39", "space_group": "P1", "share_of_atoms": 0.319, "formation_energy_eV_per_atom": -2.97, "structure_is_from": "the Materials Project"}, {"formula": "Sc2O3", "space_group": "Ia-3", "share_of_atoms": 0.119, "formation_energy_eV_per_atom": -3.946, "structure_is_from": "the Materials Project"}, {"formula": "SrSc2O4", "space_group": "Pnma", "share_of_atoms": 0.067, "formation_energy_eV_per_atom": -3.732, "structure_is_from": "the Materials Project"}], "energy_above_that_mixture_meV_per_atom": 50}, "notes_on_the_results": {"notes": ["Through its 12 O, Sr1 shares faces with 6 Sr, 2 Sc and 6 V, and corners with 12 Sr. Through its 12 O, Sr2 shares faces with 6 Sr, 3 Sc and 5 V, and corners with 12 Sr. Through its 6 O, Sc shares faces with 8 Sr, and corners with 6 V. Through its 6 O, V shares faces with 8 Sr, and corners with 3 Sc and 3 V (V–O–V 180°).", "The magnetic order is undecided, since the lowest states are too close to rank with confidence.", "Occupations of the d shells' natural orbitals, out of 1 for each spin, with U = 1 eV on V: V, majority 0.50, 0.36 × 2, 0.35 × 2 and minority 0.34 × 2, 0.21 × 2, 0.20.", "The electrons with a U may settle in several states, and this is the lowest that a search found in this cell.", "Its Fermi level lies about 0.7 eV above a gap of about 0.9 eV, with 1 electron between them for every 15 atoms.", "The crystal comes out as a metal with its U, which suits insulators: a U favours moments, and an order of charges or orbitals that would open a gap can be missed."]}, "run_times": {"relaxation_and_ground_state": ["The learned potential PET-OMat, first guess at the structure, which DFT may not use (15 atoms): 7 s on 4 vCPUs (AMD EPYC).", "r²SCAN+U single point, 13 runs (15 atoms): from 11 s to 36 s (both of those: 4×4×4 k-mesh, spin-polarised) on 4 vCPUs (AMD EPYC), summing to 4.9 min.", "r²SCAN+U single point, 11 runs (spin-polarised, light settings): from 9 s (15 atoms, 144 k-points) to 2.9 min (60 atoms, 48 k-points) on 16 vCPUs (AMD EPYC), summing to 6.5 min.", "r²SCAN+U search for the lowest filling of the orbitals, 2 runs (15 atoms, 18 k-points, spin-polarised, light settings): 76 s to 3.0 min each on 4 vCPUs (AMD EPYC).", "r²SCAN+U relaxation, 8 runs (spin-polarised): from 38 s (15 atoms, 240 k-points, 6 steps) to 8.7 min (60 atoms, 80 k-points, 14 steps) on 16 vCPUs (AMD EPYC), summing to 21 min.", "r²SCAN+U single point with band energies, 2 runs (15 atoms, 720 k-points, spin-polarised): 30 s (bands at 26 k-points) and 46 s (bands at 320 k-points) on 16 vCPUs (AMD EPYC).", "Together these used 8.3 vCPU-hours."]}}